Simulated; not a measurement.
{"formula": "Ti4CN3", "space_group": "R-3m", "property": "relaxed structure and formation energy", "method": {"name": "r²SCAN", "program": "dft", "known_error": "On compounds other than oxides and halides in our tests, it missed measured formation enthalpies by 0.06 eV per atom and volumes by 1.6% on average. Its competing phases and elements may have used any of our builds. Put on one zero, their energies agreed within 0.13 meV per atom in nine of ten, but about one magnetic run in fifty ended in another state."}, "notes": ["A learned potential took the relaxation's first steps, and DFT finished it. No distortion of lower symmetry was looked for, except any that an order of spins or orbitals brings, so the crystal may be unstable against one.", "The hull is built from a list of measured and predicted phases of these elements, in the same method. Most of those were relaxed by a learned potential and then loosely by DFT, which in a few left the potential's cell as it was.", "In our tests the cohesive energies of 22 transition metals missed by 0.4 eV per atom on average, and a compound carries its elements' errors in proportion.", "The states at the Fermi level are averaged over about 0.1 eV.", "A label such as Ti1 counts that element's sites, in the structure's order.", "The formation energy is relative to ω-Ti (lower in r²SCAN than its usual form), graphite and N₂ molecules.", "Our list of phases has no other structure of this formula, so none was compared.", "The relaxed crystal is itself among the listed phases, one from the Materials Project."], "values": {"formation_energy_eV_per_atom": -1.72, "energy_above_hull_meV_per_atom": 11, "cohesive_energy_eV_per_atom": 6.81, "band_gap_eV": 0.0, "states_at_fermi_level_per_eV_per_atom": 0.35, "unenhanced_sommerfeld_coefficient_mJ_per_K2_per_mol_of_atoms": 0.82, "density_g_per_cm3": 5.29, "volume_Å3_per_atom": 9.64, "magnetic_order": "none", "dimensions_of_bonding": 3, "is_polar": false, "nearest_neighbours_Å": {"Ti–C": 2.12, "Ti–N": 2.12}, "neighbours": {"Ti1": "6 N at 2.12 Å and 12 Ti (3 at 2.98, 6 at 3.01 and 3 at 3.04 Å) [TiN₆ octahedron]", "Ti2": "3 C at 2.12 Å, 3 N at 2.15 Å and 12 Ti (3 at 3.00, 6 at 3.01 and 3 at 3.04 Å) [TiC₃N₃ octahedron]", "C": "6 Ti at 2.12 Å", "N1": "6 Ti at 2.12 Å", "N2": "6 Ti (3 at 2.12 and 3 at 2.15 Å)"}, "lowest_mixture_of_other_formulas": [{"formula": "Ti3CN2", "space_group": "Immm", "share_of_atoms": 0.5, "formation_energy_eV_per_atom": -1.657, "structure_is_from": "Alexandria"}, {"formula": "Ti6CN5", "space_group": "C2/m", "share_of_atoms": 0.5, "formation_energy_eV_per_atom": -1.805, "structure_is_from": "Alexandria"}], "energy_above_that_mixture_meV_per_atom": 11}, "structure": {"cell": {"a": 3.008, "c": 29.523}, "sites": [["Ti", "6c", 0, 0, 0.1257], ["Ti", "6c", 0, 0, 0.3748], ["C", "3a", 0, 0, 0], ["N", "3b", 0, 0, 0.5], ["N", "6c", 0, 0, 0.2488]], "relaxed_in": "r²SCAN", "before_relaxation": {"source": "a calculated one from the Materials Project", "space_group": "R-3m", "cell": {"a": 3.013, "c": 29.569}, "sites": [["Ti", "6c", 0, 0, 0.1256], ["Ti", "6c", 0, 0, 0.3747], ["C", "3a", 0, 0, 0], ["N", "3b", 0, 0, 0.5], ["N", "6c", 0, 0, 0.2488]]}}, "notes_on_the_results": {"notes": ["Through its 6 N, Ti1 shares edges with 12 Ti, and corners with 6 Ti (Ti–N–Ti 179 to 180°). Through its 3 C and 3 N, Ti2 shares edges with 12 Ti, and corners with 6 Ti (Ti–C/N–Ti 179 to 180°).", "No lower state came from starting with parallel or opposed spins."]}, "run_times": {"relaxation_and_ground_state": ["The learned potential PET-MAD, first guess at the structure, which DFT may not use (8 atoms): 11 s on 4 vCPUs (AMD EPYC).", "r²SCAN single point, 10 runs: from 4 s (8 atoms, 128 k-points, spin-polarised) to 24 s (16 atoms, 216 k-points, spin-polarised, light settings) on 4 vCPUs, summing to 1.8 min.", "r²SCAN single point (16 atoms, 256 k-points, spin-polarised, light settings): 14 s on 16 vCPUs (AMD EPYC).", "r²SCAN relaxation (8 atoms, 432 k-points, 5 steps): 9 s on 4 vCPUs (Intel Xeon 6975P-C).", "r²SCAN single point with band energies (8 atoms, 675 k-points, bands at 315 k-points): 10 s on 4 vCPUs (AMD EPYC 9R45).", "Together these used 13 vCPU-minutes."]}}